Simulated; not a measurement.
{"step": "IrCp(CO)* → Ir(CO)* + (Cp)*", "abbreviations": {"Cp": "cyclopentadienyl, C5H5"}, "face": "Ir(100)", "about": "Part of a network of reactions for the thermal atomic layer deposition of Ir on itself. The slab was cut from the crystal at rev-vdW-DF2's lattice (a = 3.859 Å), and is 7.7 Å thick, with its lowest 60% of atoms held. In rev-vdW-DF2 its surface energy is 22% above that of the lowest face that was tried, (111). In rev-vdW-DF2's tests of this slab with Cl, CO and an adatom, a finer k-mesh than the energies' moved an energy of adsorption by up to 0.009 eV (0.5%), a wider cell (where the site was the same) by 0.02 eV (0.9%), and more held layers by 0.06 eV (3.3%), where the percentages are of those energies' mean size. This face is as it was cut. A real clean Ir(100) takes on a denser, nearly hexagonal top layer, which many adsorbates undo, and which wasn't calculated.", "method": "Plane-wave PAW DFT in our DFT code. rev-vdW-DF2 made the structures and vibrations, from starts that learned potentials proposed, and r²SCAN+rVV10, optB88-vdW and RPBE are single points on those structures. optB88-vdW is close kin to rev-vdW-DF2, so their agreement shows little, and RPBE has no dispersion, so it binds large fragments too weakly. A star marks what is adsorbed. Each fragment is alone in its cell on a clean face, where a film that grows is crowded and rough. Energies are electronic, with no zero-point energy unless they say so. The slab is Ir80, with its lowest 48 atoms held, in a cell of 1.19 nm² by 25 Å, with a dipole correction. Its k-mesh is 2×2 shifted for structures and 3×3 shifted for energies, which are extrapolated from a Gaussian smearing of 0.2 eV. Each energy had a search for lower electronic states. rev-vdW-DF2's also tested for a magnet, and the other methods have spin only where it found one. Wavenumbers are with the slab held still, so by the reduced mass the stretch of a bond to one of its atoms is too low, by up to about half where that atom is much the lighter. Reactants and products are each at their lowest found, and apart, from runs that aren't among those timed here. Atoms count as bonded within 1.22 times the sum of their covalent radii plus 0.1 Å, and hollows of different stacking aren't told apart.", "search": "The learned potential PET-MAD began 32 scans, and refined the lowest, which it also tried at 24 other places. Another learned potential climbed from 32 copies of the lowest tops. DFT tried 3 of the lowest paths, and a lower one may exist. Moves between sites and conformers are taken to be faster than the step. One calculator jumped between all these structures, which is the likely cause of any warning on its trajectory's energy.", "known_errors": ["Against 15 barriers of small molecules on Ru, Rh, Ir and NiAl, derived from measurements (three are those of functionals that match molecular beams, one of them RPBE), the mean absolute error was 0.41 eV (46% of the mean size) in rev-vdW-DF2, 0.50 (55%) in r²SCAN+rVV10, 0.35 (39%) in optB88-vdW and 0.16 (18%) in RPBE. On average rev-vdW-DF2 put the 7 from the gas 0.56 eV (77%) too low, the 5 splittings on the surface 0.29 eV (31%) too low and the 3 recombinations 0.28 eV (22%) too high. In rev-vdW-DF2, 29 differences between them of over 0.2 eV (0.87 on average) were 58% off, and 86% had the right sign. So rev-vdW-DF2 missed our pass mark (0.2 eV and 25%, with differences under 50% off and 85% right in sign). RPBE met it. Trends between faces are barely tested. No measured case had a halogen, a precursor or a large ligand, or was on Mo or a silicide.", "In all 26 whole reactions that were checked against tabulated enthalpies (of metal halides, carbonyls and RuO₄), all four methods put the way from the gaseous precursor to the film too far uphill, by a mean 1.6 to 1.9 eV a molecule (47% to 57% of the mean size). Their spread doesn't show this error, and how it's shared among the steps is unknown.", "A random 162 steps were searched again on PET-MAD alone, about three times as hard and from another seed. In rev-vdW-DF2 its top was over 0.1 eV lower (about 14% of a typical barrier) in 24, and that much higher in 11. Only 10 of the lower ones were converged saddles that lead to the products, and those were at most 0.5 eV lower.", "As a test of the program alone, VASP made r²SCAN+rVV10 single points on the same structures for 1099 steps of smaller fragments without spin. Its barriers differed from our DFT code's by a mean 0.004 eV (0.6% of their mean size), and by at most 0.03."], "outcome": "The top is a saddle that was converged on DFT's forces, with a negative curvature along its mode. DFT relaxations from its two sides gave the structures before and after it. Those could stop at 0.05 eV/Å, so either may be a shelf and no true minimum.", "top_above_the_reactants_eV": {"rev-vdW-DF2": 0.96, "r²SCAN+rVV10": 0.98, "optB88-vdW": 0.9, "RPBE": 0.9, "range": "0.08 eV, 9% of their mean size (0.08 eV without RPBE)"}, "reaction_energy_eV": {"rev-vdW-DF2": -0.43, "r²SCAN+rVV10": -0.45, "optB88-vdW": -0.46, "RPBE": -0.54, "range": "0.11 eV, 23% of their mean size (0.03 eV without RPBE)", "signs": "agree"}, "rates": {"about": "By transition-state theory, at kT/h over the highest in free energy of the top and the two sides, with no tunnelling, diffusion or count of equivalent paths. Where two fragments meet, a constant is per site, and is to be multiplied by both coverages. The adsorbate's atoms vibrate harmonically on a rigid slab, with imaginary modes and those under 50 cm⁻¹ raised to that, which understates the entropy of what is loosely bound.", "°C": [200, 300, 400], "forward": {"rev-vdW-DF2_zero_point_change_to_the_top_eV": -0.04, "rev-vdW-DF2_prefactor_over_the_top_at_300_°C_per_s": "2.8e+13", "log10_rate_constant_per_s": {"rev-vdW-DF2": [3.5, 5.3, 6.6], "r²SCAN+rVV10": [3.3, 5.2, 6.4], "optB88-vdW": [4.2, 5.8, 7.0], "RPBE": [4.2, 5.9, 7.1], "range": [0.9, 0.7, 0.7], "range_without_RPBE": [0.9, 0.6, 0.6]}}, "backward": {"rev-vdW-DF2_zero_point_change_to_the_top_eV": -0.04, "rev-vdW-DF2_prefactor_over_the_top_at_300_°C_per_s": "4.7e+12", "log10_rate_constant_per_s": {"rev-vdW-DF2": [-1.7, 0.8, 2.6], "r²SCAN+rVV10": [-2.1, 0.5, 2.3], "optB88-vdW": [-1.5, 1.0, 2.8], "RPBE": [-2.3, 0.4, 2.2], "range": [0.8, 0.6, 0.6], "range_without_RPBE": [0.6, 0.5, 0.5]}}}, "in_rev-vdW-DF2": {"apart": {"IrCp(CO)*": "Ir to 4 Ir; C to 1 Ir (×4)", "Ir(CO)*": "Ir to 4 Ir", "(Cp)*": "C to 1 Ir (×5)"}, "along_the_path": {"before": {"eV_against_the_top_on_the_structures_mesh": -0.98, "parting_Ir1–C4_Å": 2.08, "bonded": "Ir to 4 Ir; C to 1 Ir (×4)"}, "top": {"eV_against_the_top_on_the_structures_mesh": 0.0, "parting_Ir1–C4_Å": 2.9, "bonded": "Ir to 4 Ir; C to 1 Ir (×4)"}, "after": {"eV_against_the_top_on_the_structures_mesh": -1.45, "parting_Ir1–C4_Å": 4.12, "bonded": "Ir to 4 Ir; C to 1 Ir (×5)"}}, "at_the_top": {"bonds_to_the_slab_Å": {"Ir1–Ir(s)": [2.6, 2.61, 2.61, 2.62], "C2–Ir(s)": [2.23], "C6–Ir(s)": [2.21], "C8–Ir(s)": [2.21], "C10–Ir(s)": [2.2]}, "own_bonds_Å": {"C2–C4": 1.45, "C4–C6": 1.45, "C6–C8": 1.46, "C2–C10": 1.46, "C8–C10": 1.49, "Ir1–C12": 1.85, "C12–O13": 1.16}, "bader_charge_e": -0.17, "bader_charges_e": {"Ir1": 0.1, "C2": -0.08, "C4": -0.06, "C6": -0.08, "C8": -0.11, "C10": -0.11, "C12": 0.89, "O13": -1.1}, "work_function_eV": {"clean": 5.81, "with_it": 5.07}, "d_band_centre_of_the_bonded_atoms_when_clean_eV": -2.02, "largest_move_of_a_slab_atom_Å": 0.14, "wavenumbers_cm-1": "114i 27 50 83 99 104 133 169 219 341 347 386 443 487 507 555 609 729 752 803 816 869 874 929 931 985 1017 1021 1209 1237 1261 1318 1325 1948 2997 3017 3029 3105 3107", "structure_Å": "Ir1 0.00 0.00 1.76; C2 3.57 1.12 2.29; H3 3.29 2.09 2.71; C4 2.80 -0.07 2.53; H5 1.94 -0.09 3.23; C6 3.62 -1.23 2.27; H7 3.38 -2.21 2.68; C8 4.98 -0.77 2.02; H9 5.85 -1.32 2.41; C10 4.95 0.72 2.04; H11 5.80 1.29 2.44; C12 -1.02 0.67 3.16; O13 -1.69 1.07 4.02; Ir(s) -1.40 1.39 0.04; Ir(s) -1.39 -1.40 0.05; Ir(s) 1.34 1.40 0.03; Ir(s) 1.34 -1.41 0.03; Ir(s) 4.08 1.39 0.13; Ir(s) 4.07 -1.43 0.11"}}, "notes_on_the_results": {"doubts": ["IrCp(CO)* has a ring that lies on the slab, and holds its Ir by only one carbon, so it's well on the way to splitting."]}, "run_times": ["a search for a fragment's poses with the learned potential PET-MAD (93 atoms): 1,268 s on 16 vCPUs (Intel Xeon).", "a search for a step's saddles with the learned potential PET-MAD (93 atoms): 1,633 s on 16 vCPUs (AMD EPYC).", "rev-vdW-DF2 search for a saddle and its ends in our DFT code, with the learned potential PET-MAD choosing the steps, 2 runs (93 atoms): 1,155 to 2,168 s each on 16 vCPUs (AMD EPYC).", "rev-vdW-DF2 relaxation of a slab in our DFT code (80 atoms): 58 s on 16 vCPUs (Intel Xeon).", "rev-vdW-DF2 single point on a slab in our DFT code, with a search for lower electronic states, 3 runs (80 to 93 atoms): 29 to 1,394 s each on 16 vCPUs (AMD EPYC, Intel Xeon).", "r²SCAN+rVV10 single point on a slab in our DFT code, with a search for lower electronic states, 2 runs (80 to 93 atoms): 193 to 263 s each on 16 vCPUs (AMD EPYC).", "optB88-vdW single point on a slab in our DFT code, with a search for lower electronic states, 2 runs (80 to 93 atoms): 49 to 119 s each on 16 vCPUs (AMD EPYC, Intel Xeon).", "RPBE single point on a slab in our DFT code, with a search for lower electronic states, 2 runs (80 to 93 atoms): 56 to 145 s each on 16 vCPUs (AMD EPYC, Intel Xeon).", "searches for saddles and their ends with a learned potential, and not DFT (93 atoms): 10 s on one shared H100.", "rev-vdW-DF2 force constants of an adsorbate by finite differences in our DFT code, 3 runs (93 atoms): 635 to 1,010 s each on 16 vCPUs (AMD EPYC, Intel Xeon)."]}